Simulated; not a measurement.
{"formula": "CaAu6Sb2", "space_group": "C2/m", "property": "Bader charges", "method": {"name": "r²SCAN, with Bader's analysis of the density", "program": "our DFT code", "known_error": "In our tests on over 100 crystals, our DFT code's and VASP's mean charges of an element differed by 0.01 e in the median, and by about 0.3 e at most, in perchlorates, where our DFT code's match a calculation with all the electrons."}, "notes": ["Sites are numbered by element in the order of the structure's list, and are given only where an element's atoms differ by 0.05 e or more.", "A Bader charge is not an oxidation state: in a salt it's usually smaller, and in an alloy it also counts how the atoms share the space.", "Our own script averages the atoms' charges, and gives any maximum of the density on a bond between two like atoms of a non-metal or metalloid to those atoms.", "Electrons between the atoms, as in an electride, count as an atom's unless the density has a maximum there.", "The values leave out spin–orbit coupling."], "structure": {"cell": {"a": 7.602, "b": 13.815, "c": 4.35, "beta": 116.77}, "sites": [["Ca", "2a", 0, 0, 0], ["Au", "4i", 0.3245, 0, 0.6833], ["Au", "8j", 0.1929, 0.172, 0.7742], ["Sb", "4h", 0, 0.3474, 0.5]], "relaxed_in": "r²SCAN", "starting_structure": "a calculated one from the Alexandria database"}, "values": {"mean_charges_e": {"Ca": 1.5, "Au": -0.43, "Sb": 0.53}, "charges_of_unlike_sites_e": {"Au1": -0.5, "Au2": -0.39}, "mean_basin_volumes_Å3": {"Ca": 14.0, "Au": 24.4, "Sb": 21.9}}, "ground_state": {"method": "r²SCAN", "program": "our DFT code", "energy_above_hull_meV_per_atom": 97, "magnetic_order": "none"}, "run_times": {"this_property": ["Our DFT code, r²SCAN single point with Bader charges (9 atoms, 468 k-points): 14 s on 16 vCPUs (AMD EPYC)."]}}